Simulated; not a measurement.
{"formula": "LaCoNi2Ga4", "space_group": "R-3m", "property": "plasma frequency and Fermi velocity", "method": {"name": "r²SCAN", "program": "The DFT code and BoltzTraP2 26.3.1", "known_error": "In our tests on 28 metals, its plasma frequencies missed the measured ones by 13% in the median and were mostly too high, most of all in the magnets Fe and FeSn, at 1.7 and 2.6 times the measured."}, "notes": ["BoltzTraP2 interpolated the bands from 1650 irreducible k-points. The sums over the Fermi surface are at 300 K, without spin–orbit coupling, averaged over magnetic domains. The plasma frequency is Drude's, unscreened. All electrons are taken to have one mean free path λ, which isn't calculated. Correlations that make electrons heavier are left out.", "These are the figures of the magnetic order that is given, and can change much with that order.", "The remaining notes are on the crystal's structure and ground state.", "r²SCAN puts the magnetic metals Cr, Fe and Co too low in energy beside many of their compounds, so one that has been made can seem unstable, most of all where that element is among its competing phases.", "r²SCAN can give a metal moments that are too large, or that the real one lacks, and can choose the wrong order."], "caution": "The crystal's structure or ground state is in some doubt; see the notes after the results.", "structure": {"cell": {"a": 4.064, "c": 26.902}, "sites": [["La", "3a", 0, 0, 0], ["Co", "3b", 0, 0, 0.5], ["Ni", "6c", 0, 0, 0.2268], ["Ga", "6c", 0, 0, 0.1333], ["Ga", "6c", 0, 0, 0.4091]], "relaxed_in": "r²SCAN", "starting_structure": "a calculated one from the Alexandria database"}, "values": {"plasma_frequency_eV": 3.39, "rms_fermi_velocity_1e5_m_per_s": 3.86, "resistivity_times_mean_free_path_1e-16_ohm_m2": 17.7, "lowest_plasma_frequency_eV": 2.35, "highest_plasma_frequency_eV": 3.81, "resistivity_times_mean_free_path_along_best_axis_1e-16_ohm_m2": 14.5, "resistivity_times_mean_free_path_along_worst_axis_1e-16_ohm_m2": 31.6}, "ground_state": {"method": "r²SCAN", "program": "dft", "energy_above_hull_meV_per_atom": 66, "magnetic_order": "antiferromagnetic"}, "notes_on_the_results": {"notes": ["The plasma frequency is 3.81 eV in the ab plane and 2.35 along c, with a root mean square of 3.39. On their own k-mesh, these sums have 0.47 states per eV and atom at the Fermi level.", "The resistivity times λ is 14.5 × 10⁻¹⁶ Ω m² in the ab plane and 31.6 along c, with a harmonic mean of 17.7.", "The remaining notes are on the crystal's structure and ground state.", "In its magnetic order, a distortion strains the crystal by up to 0.3%, which is averaged out in the structure that is given."]}, "run_times": {"this_property": ["r²SCAN single point with band energies, 11 runs (16 atoms, 336 k-points, spin-polarised): from 22 s (bands at 88 k-points) to 4.7 min (bands at 320 k-points) on 16 vCPUs, summing to 17 min.", "BoltzTraP2, band interpolation and Boltzmann transport, 4 runs (16 atoms, 18 bands): from 5 s (88 irreducible k-points) to 14 s (1,650 irreducible k-points) on 4 vCPUs (AMD EPYC), summing to 34 s.", "Together these used 4.6 vCPU-hours."]}}